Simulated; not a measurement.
{"formula": "Rh2P", "space_group": "Fm-3m", "property": "core-level shift in X-ray photoemission", "of": {"line": "Rh 3d", "reference": "rhodium, in space group 225"}, "method": {"name": "r²SCAN without spin–orbit coupling, with a core electron lifted to the Fermi level on one atom in a supercell of 24 atoms, and the valence electrons relaxed (ΔSCF). Our own script subtracts the reference crystal's result", "program": "VASP 6.6.1", "known_error": "In our tests on 43 lines of metals it missed the measured shifts by 0.3 eV on average, and Pd's and Pt's in intermetallics were about 0.6 too high."}, "notes": ["A positive shift is a higher binding energy than the reference's. The initial-state part is from the level's depth in the ground state, and the screening part is positive where the hole is screened less well than in the reference. Satellites, vibrations and surfaces are left out.", "The level's depth is from the crystal's own cell, and the screening part from two runs of the supercell with the same settings, with the hole and without. There the hole's atom is a species of its own, and the others may have softer PAW files.", "The reference was calculated at its measured structure."], "values": {"binding_energy_from_the_fermi_level_eV": 307.18, "binding_energy_shift_eV": -0.02, "initial_state_part_eV": -0.33, "screening_part_eV": 0.31, "counted_from": "the Fermi level", "reference_counted_from": "the Fermi level"}, "structure": {"cell": {"a": 5.507}, "sites": [["Rh", "8c", 0.25, 0.25, 0.25], ["P", "4a", 0, 0, 0]], "relaxed_in": "r²SCAN", "starting_structure": "a measured one from the Crystallography Open Database"}, "ground_state": {"method": "r²SCAN", "program": "our DFT code", "energy_above_hull_meV_per_atom": 0, "magnetic_order": "none"}, "run_times": {"this_property": ["VASP, r²SCAN ground state with its core levels, 2 runs: 19 s (1 atom, 25×25×25 k-mesh) and 22 s (3 atoms, 17×17×17 k-mesh) on 16 vCPUs (AMD EPYC).", "VASP, r²SCAN ΔSCF core-level binding energy from a ground state and a core-hole run, 2 runs (4×4×4 k-mesh): 2.5 min (24 atoms) and 7.0 min (27 atoms) on 16 vCPUs.", "Together these used 2.7 vCPU-hours.", "Its runs, timed or not, include those on its reference."]}}